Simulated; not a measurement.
{"formula": "SrPd4Sn2", "space_group": "P4_2/mnm", "property": "orbital make-up of the electronic states", "method": {"name": "r²SCAN, with Löwdin's projections of the states", "program": "our DFT code", "known_error": "In our tests on 61 crystals, our DFT code and VASP agreed within 0.05 eV on a centre and 1 point on a share nine times in ten, but another choice of orbitals often changes a share by 10 to 60% of itself, and typically moves a centre by 0.1 eV, or by 0.3 for an early metal's d and 0.7 for a metal's p."}, "notes": ["Our DFT code projects the states on free atoms' orbitals, made orthogonal by Löwdin's method, and our own script averages over energy, so counts and shares are approximate.", "A shell's centre is the mean energy of the middle 80% of its filled states, over all its element's atoms, and its marks are the means around their 10% and 90% points. Its count includes its share of the bonds, so a formally empty shell has one too.", "Energies are from the Fermi level, and states are counted down to −12 eV, or −17 for Sn 5s and Sn 5p. A shell may have gaps between its marks, so its centre is a mean and needn't be a level. Weight in a distant band can pull a mark far out, and the centre too.", "Densities of states are of both spins, and are converged to about 5%, except beside narrow peaks and in dips. Those at the Fermi level are averaged over about 0.1 eV, so beside a steep edge they take in its tail.", "The rest of the states lies in shells that aren't named, such as most elements' outer s, or in no orbital, as between the atoms. Most metals' empty p shells aren't projected on, so their neighbours' counts and shares take in part of that weight.", "The empty d shell of Sr is projected on for the shares, and not for the counts.", "The d shell of Sr is wide enough to take in part of the neighbours' states, so its weight at the Fermi level can be too high.", "These states are calculated without spin–orbit coupling, which would split Sn 5p."], "caution": "The crystal's structure or ground state is in some doubt; see the notes after the results.", "structure": {"cell": {"a": 8.27, "c": 4.121}, "sites": [["Sr", "2a", 0, 0, 0], ["Pd", "8i", 0.1593, 0.5803, 0], ["Sn", "4f", 0.2758, 0.2758, 0]], "relaxed_in": "r²SCAN", "starting_structure": "a calculated one from the Alexandria database"}, "values": {"filled_shells": {"Pd 4d": {"electrons_per_atom": 9.4, "centre_eV": -2.97, "lower_mark_eV": -4.5, "upper_mark_eV": -1.6}, "Sn 5s": {"electrons_per_atom": 1.5, "centre_eV": -7.84, "lower_mark_eV": -9.0, "upper_mark_eV": -2.1}, "Sn 5p": {"electrons_per_atom": 2.8, "centre_eV": -3.14, "lower_mark_eV": -5.0, "upper_mark_eV": -0.5}}, "states_at_the_fermi_level_per_eV_per_atom": 0.56, "mean_states_per_eV_per_atom_in_ranges_from_the_fermi_level": {"−1.5 to 0 eV": 0.51, "−0.3 to 0 eV": 0.4, "0 to 0.3 eV": 0.53, "0 to 1.5 eV": 0.47}, "shares_at_the_fermi_level_percent": {"Sn 5p": 36, "Pd 4d": 36, "Sr 4d": 14, "Sn 5s": 4, "the rest": 10}, "states_at_the_fermi_level_per_eV_per_atom_of_its_element": {"Sr 4d": 0.55, "Pd 4d": 0.36, "Sn 5s": 0.071, "Sn 5p": 0.71}}, "ground_state": {"method": "r²SCAN", "program": "our DFT code", "energy_above_hull_meV_per_atom": 73, "magnetic_order": "none"}, "notes_on_the_results": {"notes": ["Within 1.5 eV of the Fermi level the density of states, per eV and atom and averaged over about 0.1 eV, is highest (0.78) at the lower end of that range. Within 1.5 eV of the Fermi level it is lowest (0.34) at −0.25 eV.", "The remaining notes are on the crystal's structure and ground state.", "The crystal lies 73 meV per atom above another structure of this formula, one built by analogy with a form of SrNi₄Sn₂, in space group I4/mcm."]}, "run_times": {"this_property": ["Our DFT code, r²SCAN single point with density of states, 2 runs (14 atoms, 225 k-points, 1,024-point k-mesh for the density of states): 45 to 53 s each on 16 vCPUs (Intel Xeon).", "Of these, the runs added for the analysis of the shells (methods run: r²SCAN) used 14 vCPU-minutes.", "Of these, the runs added for the analysis of the Fermi level (methods run: r²SCAN) used 12 vCPU-minutes.", "A calculation may also rest on runs that weren't added for it."]}}